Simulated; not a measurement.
{"formula": "C18H26Lu2N2O20", "space_group": "P-1", "property": "electric field gradients and quadrupole couplings", "method": {"name": "r²SCAN+rVV10", "program": "dft", "known_error": "In our tests on 74 crystals, 83 quadrupole couplings of various elements lay typically 10% from the measured ones, and within 25% four times in five, though small ones can be far off."}, "notes": ["The gradients are for atoms at rest. Vzz is the tensor's principal value of largest size. A coupling is the size of eQVzz/h, for the isotope's tabulated quadrupole moment Q (Stone, IAEA, INDC(NDS)-0833, 2021). A site's number counts its element's sites in the structure's order.", "Spin–orbit coupling is left out, which can move the gradients at and beside Lu. In our tests it moved some heavy elements' by next to nothing, and Bi's in Bi₂Se₃ by over half.", "Our tests had no ²H, and no ¹⁴N in a molecule. Where water or a CH₃, NH₃ or NH₄ group turns, a measured coupling is an average, and can be far smaller.", "The remaining notes are on the crystal's structure and ground state.", "The gap in r²SCAN+rVV10 is typically 20 to 30% too narrow, by our tests."], "caution": "Some of these results are doubtful; see the notes after them.", "structure": {"cell": {"a": 5.252, "b": 8.596, "c": 15.175, "alpha": 107.32, "beta": 90.91, "gamma": 95.08}, "sites": [["N", "2i", 0.153, 0.1427, 0.3903], ["H", "2i", 0.0529, 0.0192, 0.644], ["H", "2i", 0.0363, 0.9032, 0.8976], ["H", "2i", 0.0867, 0.2216, 0.2767], ["H", "2i", 0.3197, 0.1422, 0.6529], ["H", "2i", 0.1361, 0.7429, 0.9036], ["H", "2i", 0.2832, 0.8752, 0.1552], ["H", "2i", 0.2598, 0.9545, 0.0273], ["H", "2i", 0.2078, 0.5811, 0.5672], ["H", "2i", 0.2441, 0.0847, 0.5083], ["H", "2i", 0.4867, 0.7617, 0.1736], ["H", "2i", 0.3439, 0.6485, 0.0311], ["H", "2i", 0.4569, 0.069, 0.1024], ["H", "2i", 0.4317, 0.3825, 0.0564], ["Lu", "2i", 0.0584, 0.6474, 0.2578], ["C", "2i", 0.2199, 0.2303, 0.3338], ["C", "2i", 0.2264, 0.4662, 0.9067], ["C", "2i", 0.306, 0.7238, 0.4312], ["C", "2i", 0.3078, 0.1556, 0.4631], ["C", "2i", 0.3865, 0.6596, 0.5791], ["C", "2i", 0.4501, 0.3292, 0.3458], ["C", "2i", 0.431, 0.555, 0.9787], ["C", "2i", 0.4616, 0.7453, 0.5176], ["C", "2i", 0.5143, 0.4289, 0.2824], ["O", "2i", 0.0406, 0.5419, 0.8924], ["O", "2i", 0.1017, 0.6312, 0.4144], ["O", "2i", 0.1408, 0.1335, 0.6707], ["O", "2i", 0.1926, 0.8589, 0.9107], ["O", "2i", 0.2846, 1.0124, 0.0942], ["O", "2i", 0.2406, 0.3211, 0.8555], ["O", "2i", 0.3144, 0.7971, 0.1896], ["O", "2i", 0.3344, 0.4614, 0.2368], ["O", "2i", 0.2552, 0.5233, 0.7206], ["O", "2i", 0.3856, 0.7946, 0.3725]], "relaxed_in": "r²SCAN+rVV10", "starting_structure": "a measured one from the Crystallography Open Database"}, "values": {"sites": {"N": {"Vzz_1e21_V_per_m2": -8.43, "asymmetry": 0.21, "Vzz_axis": "at 59° to its shortest bond (to C)", "isotope": "14N", "quadrupole_coupling_size_MHz": 4.16, "highest_NQR_line_MHz": 3.34}, "H1": {"Vzz_1e21_V_per_m2": 2.36, "asymmetry": 0.15, "isotope": "2H", "quadrupole_coupling_size_MHz": 0.163, "highest_NQR_line_MHz": 0.129}, "H2": {"Vzz_1e21_V_per_m2": 3.64, "asymmetry": 0.1, "isotope": "2H", "quadrupole_coupling_size_MHz": 0.252, "highest_NQR_line_MHz": 0.195}, "H3": {"Vzz_1e21_V_per_m2": 2.77, "asymmetry": 0.06, "isotope": "2H", "quadrupole_coupling_size_MHz": 0.191, "highest_NQR_line_MHz": 0.146}, "H4": {"Vzz_1e21_V_per_m2": 3.22, "asymmetry": 0.13, "isotope": "2H", "quadrupole_coupling_size_MHz": 0.223, "highest_NQR_line_MHz": 0.174}, "H5": {"Vzz_1e21_V_per_m2": 3.12, "asymmetry": 0.15, "isotope": "2H", "quadrupole_coupling_size_MHz": 0.215, "highest_NQR_line_MHz": 0.169}, "H6": {"Vzz_1e21_V_per_m2": 3.12, "asymmetry": 0.13, "isotope": "2H", "quadrupole_coupling_size_MHz": 0.216, "highest_NQR_line_MHz": 0.169}, "H7": {"Vzz_1e21_V_per_m2": 3.05, "asymmetry": 0.13, "isotope": "2H", "quadrupole_coupling_size_MHz": 0.211, "highest_NQR_line_MHz": 0.165}, "H8": {"Vzz_1e21_V_per_m2": 2.69, "asymmetry": 0.01, "isotope": "2H", "quadrupole_coupling_size_MHz": 0.186, "highest_NQR_line_MHz": 0.14}, "H9": {"Vzz_1e21_V_per_m2": 2.84, "asymmetry": 0.07, "isotope": "2H", "quadrupole_coupling_size_MHz": 0.196, "highest_NQR_line_MHz": 0.151}, "H10": {"Vzz_1e21_V_per_m2": 2.98, "asymmetry": 0.15, "isotope": "2H", "quadrupole_coupling_size_MHz": 0.206, "highest_NQR_line_MHz": 0.162}, "H11": {"Vzz_1e21_V_per_m2": 2.77, "asymmetry": 0.05, "isotope": "2H", "quadrupole_coupling_size_MHz": 0.191, "highest_NQR_line_MHz": 0.146}, "H12": {"Vzz_1e21_V_per_m2": 3.65, "asymmetry": 0.11, "isotope": "2H", "quadrupole_coupling_size_MHz": 0.252, "highest_NQR_line_MHz": 0.196}, "H13": {"Vzz_1e21_V_per_m2": 2.65, "asymmetry": 0.04, "isotope": "2H", "quadrupole_coupling_size_MHz": 0.183, "highest_NQR_line_MHz": 0.139}, "Lu": {"Vzz_1e21_V_per_m2": 7.01, "asymmetry": 0.44, "isotope": "175Lu", "quadrupole_coupling_size_MHz": 592, "highest_NQR_line_MHz": 124}, "C1": {"Vzz_1e21_V_per_m2": 3.67, "asymmetry": 0.55}, "C2": {"Vzz_1e21_V_per_m2": 4.34, "asymmetry": 0.43}, "C3": {"Vzz_1e21_V_per_m2": 3.63, "asymmetry": 0.31}, "C4": {"Vzz_1e21_V_per_m2": 3.64, "asymmetry": 0.55}, "C5": {"Vzz_1e21_V_per_m2": 4.59, "asymmetry": 0.13}, "C6": {"Vzz_1e21_V_per_m2": 2.36, "asymmetry": 0.39}, "C7": {"Vzz_1e21_V_per_m2": -0.91, "asymmetry": 0.93}, "C8": {"Vzz_1e21_V_per_m2": 2.28, "asymmetry": 0.44}, "C9": {"Vzz_1e21_V_per_m2": 3.8, "asymmetry": 0.36}, "O1": {"Vzz_1e21_V_per_m2": -10.7, "asymmetry": 0.72, "isotope": "17O", "quadrupole_coupling_size_MHz": 6.61, "highest_NQR_line_MHz": 1.83}, "O2": {"Vzz_1e21_V_per_m2": -11.7, "asymmetry": 0.46, "isotope": "17O", "quadrupole_coupling_size_MHz": 7.26, "highest_NQR_line_MHz": 2.1}, "O3": {"Vzz_1e21_V_per_m2": -12.7, "asymmetry": 0.75, "isotope": "17O", "quadrupole_coupling_size_MHz": 7.84, "highest_NQR_line_MHz": 2.16}, "O4": {"Vzz_1e21_V_per_m2": -12.7, "asymmetry": 0.79, "isotope": "17O", "quadrupole_coupling_size_MHz": 7.87, "highest_NQR_line_MHz": 2.15}, "O5": {"Vzz_1e21_V_per_m2": -12.6, "asymmetry": 0.86, "isotope": "17O", "quadrupole_coupling_size_MHz": 7.82, "highest_NQR_line_MHz": 2.12}, "O6": {"Vzz_1e21_V_per_m2": -10.8, "asymmetry": 0.72, "isotope": "17O", "quadrupole_coupling_size_MHz": 6.69, "highest_NQR_line_MHz": 1.85}, "O7": {"Vzz_1e21_V_per_m2": -13.1, "asymmetry": 0.7, "isotope": "17O", "quadrupole_coupling_size_MHz": 8.12, "highest_NQR_line_MHz": 2.26}, "O8": {"Vzz_1e21_V_per_m2": -13.0, "asymmetry": 0.63, "isotope": "17O", "quadrupole_coupling_size_MHz": 8.06, "highest_NQR_line_MHz": 2.27}, "O9": {"Vzz_1e21_V_per_m2": -13.5, "asymmetry": 0.54, "isotope": "17O", "quadrupole_coupling_size_MHz": 8.37, "highest_NQR_line_MHz": 2.39}, "O10": {"Vzz_1e21_V_per_m2": -10.3, "asymmetry": 0.92, "isotope": "17O", "quadrupole_coupling_size_MHz": 6.39, "highest_NQR_line_MHz": 1.71}}}, "ground_state": {"method": "r²SCAN+rVV10", "program": "dft", "energy_above_hull_meV_per_atom": 116, "magnetic_order": "none"}, "notes_on_the_results": {"notes": ["By Löwdin's projections, N's p orbital along the axis of Vzz holds 1.55 electrons, and the two across it 1.17 each on average. These counts move charge from anions to cations, so they compare only between sites with like neighbours, and to about 0.03 electron. In our tests such counts followed large changes of a gradient, but not always those of about 10%.", "Where the asymmetry is near 1, Vzz's sign and axis say little.", "The remaining notes are on the crystal's structure and ground state.", "Its volume ends 9% smaller than in the measured structure from which it began. The calculation leaves out thermal and zero-point expansion."]}, "run_times": {"this_property": ["r²SCAN+rVV10 single point with electric field gradients (68 atoms, 64 k-points): 41 s on 16 vCPUs (AMD EPYC).", "r²SCAN+rVV10 single point (68 atoms, 64 k-points): 53 s on 16 vCPUs (AMD EPYC).", "Together these used 25 vCPU-minutes."]}}